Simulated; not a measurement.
{"fragment": "Al(CH3)3", "formula": "AlC3H9", "covered_by": "O*, 10 in the cell, or 9.8 a nm²", "face": "Ru(0001)", "about": "Part of a network of reactions for the thermal atomic layer deposition of Ru on itself. The slab was cut from the crystal at rev-vdW-DF2's lattice (a = 2.711, c = 4.276 Å), and is 6.4 Å thick, with its lowest 50% of atoms held. In rev-vdW-DF2's tests of this slab with Cl, CO and an adatom, a finer k-mesh than the energies' moved an energy of adsorption by up to 0.01 eV (0.5%), a wider cell (where the site was the same) by 0.01 eV (0.6%), and more held layers by 0.07 eV (3.3%), where the percentages are of those energies' mean size.", "method": "Plane-wave PAW DFT in our DFT code. rev-vdW-DF2 made the structures and vibrations, from starts that learned potentials proposed, and r²SCAN+rVV10, optB88-vdW and RPBE are single points on those structures. optB88-vdW is close kin to rev-vdW-DF2, so their agreement shows little. RPBE has no dispersion, so it binds large fragments too weakly, to the slab and to each other. A star marks what is adsorbed. Energies are electronic, with no zero-point energy unless they say so. PET-MAD ran with D3 dispersion. The slab is Ru64, with its lowest 32 atoms held, in a cell of 1.02 nm² by 25 Å, with a dipole correction. Its k-mesh is 2×2 shifted for structures and 3×3 shifted for energies, which are extrapolated from a Gaussian smearing of 0.2 eV. Each energy had a search for lower electronic states. rev-vdW-DF2's also tested for a magnet, and the other methods have spin only where it found one. In a bond or a structure the slab's atoms are marked (s) and the layer's (l), and z is from the slab's highest atom under the layer alone. Atoms count as bonded within 1.22 times the sum of their covalent radii plus 0.1 Å, and hollows of different stacking aren't told apart. Wavenumbers are with the slab held still, so by the reduced mass the stretch of a bond to one of its atoms is too low, by up to about half where that atom is much the lighter. The layer is held still too, so the stretch of a heavy atom's bond to one of its light atoms can be several times too low. The layer's copies are spectators, and whatever the equation names is added to them. Every structure has that same count, which stay whole on the slab but are arranged anew, and its energy is taken against the layer alone, as its own search arranged it, which needn't be the lowest way. What is added can squeeze the spectators into the rest of a small cell, which can cost more than on a wide face at this coverage. Only a metal atom that is added, bare or in a complex, may bond to spectators, and not if one of its ligands is their like. Any other bond to one counts as another species, and so as another step. Whether such a layer would form, or last at a process's temperature, isn't tested here.", "the_layer_alone_in_rev-vdW-DF2": {"copies_by_their_bonds": {"O to 3 Ru": 10}}, "known_errors": ["Against 9 binding energies of H, O and small molecules on Ru, Rh and Ir, derived from measurements, the mean absolute error was 0.33 eV (29% of the mean size) in rev-vdW-DF2, 0.49 (43%) in r²SCAN+rVV10, 0.33 (29%) in optB88-vdW and 0.29 (25%) in RPBE. In rev-vdW-DF2, all of them were too strong. RPBE's error is mostly that of NH₃ and two alkanes, which it binds too weakly or not at all. In rev-vdW-DF2, 7 differences between them of over 0.2 eV (0.61 on average) were 25% off, and 100% had the right sign. So rev-vdW-DF2 missed our pass mark (0.2 eV and 25%, with differences under 50% off and 85% right in sign). Trends between faces are barely tested. No measured case had a halogen, a precursor or a large ligand, or was on Mo or a compound.", "In all 26 whole reactions that were checked against tabulated enthalpies (of metal halides, carbonyls and RuO₄), all four methods put the way from the gaseous precursor to the film too far uphill, by a mean 1.6 to 1.9 eV a molecule (47% to 57% of the mean size). Their spread doesn't show this error, and how it's shared among the steps is unknown.", "That check is of clean faces. Among spectators only two values were checked, water's binding among O on Ru and CO's barrier to burning among O on Rh (with 0.44 of a layer, against the measured 0.5), and the mean absolute error was 0.18 eV (20% of the mean size) in rev-vdW-DF2, 0.33 (37%) in r²SCAN+rVV10, 0.18 (21%) in optB88-vdW and 0.27 (30%) in RPBE. These are too few for a pass.", "A lower arrangement may exist. A fragment that is no step's reactant has seldom had such a start.", "Of 161 random states and tops on covered faces, a search twice as long from another seed found one lower by over 0.1 eV for 29 (18%), by 1.12 eV at most, and only a higher one for 25. It found one for 1 of the 2 that had none.", "In 14 random cases with no spin in the narrower cells, VASP's r²SCAN+rVV10 gave the saddles' heights over their two ends within 0.008 eV of this program's on average (1.0% of their mean size), and 0.04 eV at worst."], "search": "The learned potential PET-MAD relaxed 56 starts, and then 48 changes to the lowest. The starts brought the free molecule down onto the layer or into a hole in it, or took its poses from the clean face, so a lower form may lie behind a barrier. Some were set aside, as it broke up (3 starts). Another learned potential relaxed the lowest again. DFT relaxed 5 of the proposed structures.", "reaction": "Al(CH3)3(g) → Al(CH3)3*", "its_energy_eV": {"covered": {"rev-vdW-DF2": -1.47, "r²SCAN+rVV10": -1.92, "optB88-vdW": -1.39, "RPBE": 0.29, "range": "2.21 eV, 174% of their mean size (0.53 eV without RPBE)", "signs": "differ, but only by RPBE's"}, "clean": {"rev-vdW-DF2": -1.86, "r²SCAN+rVV10": -2.34, "optB88-vdW": -1.74, "RPBE": -0.36}}, "rise_from_the_clean_face_eV": {"rev-vdW-DF2": 0.4, "r²SCAN+rVV10": 0.42, "optB88-vdW": 0.35, "RPBE": 0.65, "range": "0.30 eV, 66% of their mean size (0.07 eV without RPBE)", "signs": "agree"}, "entrance": "PET-MAD pressed the molecule through the layer onto the slab and lifted it off in several ways, and DFT relaxed only the highest point of the lowest one or two, with the height of its centre held and springs that keep its bonds from stretching far, which can raise it. A point whose layer then moved by over 0.8 Å is passed over, so the easiest way in may be lower. It lay 3.5 Å from the slab, and at -0.42 eV against the free molecule in rev-vdW-DF2. So no clear barrier over the gas was seen, but the potential may hide one further in.", "in_rev-vdW-DF2": {"bonded": "Al to 3 Ru; C to 1 Ru (×2)", "bonded_on_the_clean_face": "Al to 3 Ru; C to 1 Ru (×3)", "bonds_to_the_slab_Å": {"Al1–Ru(s)": [2.56, 2.65, 2.65], "C2–Ru(s)": [2.3], "C10–Ru(s)": [2.3]}, "own_bonds_Å": {"Al1–C2": 2.13, "Al1–C6": 1.95, "Al1–C10": 2.13}, "bader_charge_e": 0.66, "bader_charges_e": {"Al1": 2.19, "C2": -0.57, "C6": -0.7, "C10": -0.57}, "work_function_eV": {"the_layer_alone": 6.38, "with_it": 5.46}, "wavenumbers_cm-1": "83 120 152 157 169 183 203 209 230 237 276 320 404 421 561 583 641 676 677 704 723 1183 1192 1217 1344 1355 1392 1399 1401 1425 2850 2863 2933 2982 2984 3011 3018 3031 3031", "to_the_nearest_spectators_Å": ["H11–O(l) 2.49", "H3–O(l) 2.49", "H12–O(l) 2.51"], "structure_Å": "Al1 0.00 0.00 2.03; C2 -1.75 1.20 2.22; H3 -2.30 0.37 2.70; H4 -1.03 1.65 2.95; H5 -2.47 2.02 2.11; C6 0.00 -1.08 3.65; H7 -0.89 -1.73 3.68; H8 -0.01 -0.45 4.56; H9 0.88 -1.73 3.69; C10 1.75 1.20 2.22; H11 2.30 0.37 2.70; H12 2.47 2.01 2.11; H13 1.04 1.64 2.95; Ru(s) 0.00 -1.39 -0.12; Ru(s) -1.36 0.95 -0.03; Ru(s) 1.37 0.95 -0.04; O(l) 4.03 -0.60 1.19; O(l) -4.02 -0.60 1.19; O(l) 1.34 4.05 1.17"}, "doubts": ["Some of these results are doubtful; see the notes after them."], "notes_on_the_results": {"doubts": ["In rev-vdW-DF2 1 of 5 starts of Al(CH3)3* didn't stay as they were. The lowest of those became Al(CH3)2* + CH3*, 0.99 eV below the given state, which may be short-lived.", "In rev-vdW-DF2 2 of 5 starts of Al(CH3)3* on the clean face didn't stay as they were. The lowest of those became Al(CH3)* + 2 CH3*, 0.56 eV below the given state, which may be short-lived."]}, "run_times": ["a search for a fragment's layers with the learned potential PET-MAD (82 atoms): 707 s on 16 vCPUs (AMD EPYC).", "anneals by molecular dynamics, and relaxations with a learned potential, and not DFT (74 atoms): 107 s on one shared H100.", "relaxations with a learned potential, and not DFT, 2 runs (74 to 87 atoms): 1 to 2 s each on one shared H100.", "rev-vdW-DF2 relaxation of a slab in our DFT code, 9 runs (74 to 87 atoms): 36 to 1,096 s each on 16 vCPUs (AMD EPYC, Intel Xeon).", "rev-vdW-DF2 single point on a slab in our DFT code, with a search for lower electronic states, 7 runs (74 to 87 atoms): 19 to 745 s each on 16 vCPUs (AMD EPYC, Intel Xeon).", "a search for a fragment's poses with the learned potential PET-MAD (77 atoms): 966 s on 16 vCPUs (Intel Xeon).", "a search for a fragment's poses among spectators with the learned potential PET-MAD (87 atoms): 1,041 s on 16 vCPUs (Intel Xeon).", "r²SCAN+rVV10 single point on a slab in our DFT code, with a search for lower electronic states, 4 runs (74 to 87 atoms): 116 to 446 s each on 16 vCPUs (AMD EPYC, Intel Xeon).", "optB88-vdW single point on a slab in our DFT code, with a search for lower electronic states, 4 runs (74 to 87 atoms): 38 to 95 s each on 16 vCPUs (AMD EPYC, Intel Xeon).", "RPBE single point on a slab in our DFT code, with a search for lower electronic states, 4 runs (74 to 87 atoms): 33 to 152 s each on 16 vCPUs (AMD EPYC, Intel Xeon).", "rev-vdW-DF2 force constants of an adsorbate by finite differences in our DFT code, 3 runs (87 atoms): 491 to 854 s each on 16 vCPUs (AMD EPYC).", "rev-vdW-DF2 relaxation with a molecule's height held in our DFT code, with the learned potential PET-MAD choosing the steps, 2 runs (87 atoms): 112 to 233 s each on 16 vCPUs (AMD EPYC, Intel Xeon)."]}